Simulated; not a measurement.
{"formula": "La2CeN3", "space_group": "C2/c", "property": "magnetic ground state among collinear orders", "method": {"name": "r²SCAN", "program": "dft", "known_error": "On compounds of Ce, Yb and the actinides in our tests, it told rightly whether a magnet has a net moment or is an antiferromagnet in 29 of 41, and gave moments to 30 of 43 that have no magnetic order. Its competing phases and elements may have used any of our builds. Put on one zero, their energies agreed within 0.13 meV per atom in nine of ten, but about one magnetic run in fifty ended in another state."}, "notes": ["The moments are spins alone, and a site's is that within a sphere whose radius is about 0.4 of its atom's shortest bond.", "r²SCAN leaves the 4f electron of trivalent Ce at the Fermi level, which can make an insulator a metal. A partly filled 4f shell has several states in r²SCAN, and a calculation can end in one that is up to 0.1 eV per atom above the lowest.", "r²SCAN can give a metal moments that are too large, or that the real one lacks, and can choose the wrong order.", "The moment on Ce is the spin alone, without the orbital moment, which opposes the spin and is usually larger."], "caution": "Some of these results are doubtful; see the notes after them.", "values": {"magnetic_order": "antiferromagnetic", "kind_of_order_is_decided_in_this_method": false, "net_moment_μB_per_formula_unit": 0.0, "site_moments_μB": {"Ce": [0.48, -0.48]}, "list_of_orders": [{"order": "the ground state's order (spins opposed in none of the Ce–Ce pairs at 3.66 Å, all at 5.26 Å, 2/5 at 6.39 Å and all at 6.42 Å)", "energy_meV_per_magnetic_atom": -3.3}, {"order": "spins opposed in none of the Ce–Ce pairs at 3.66 Å, half at 5.26 Å, 3/5 at 6.39 Å and half at 6.42 Å", "energy_meV_per_magnetic_atom": -2.9}, {"order": "parallel spins", "energy_meV_per_magnetic_atom": 0}, {"order": "spins opposed in half of the Ce–Ce pairs at 3.66 Å, all at 5.26 Å, 7/10 at 6.39 Å and none at 6.42 Å", "energy_meV_per_magnetic_atom": 4.4}]}, "structure": {"cell": {"a": 6.405, "b": 11.081, "c": 6.379, "beta": 109.43}, "sites": [["La", "4e", 0, 0.2485, 0.25], ["La", "4e", 0, 0.584, 0.25], ["Ce", "4e", 0, 0.9189, 0.25], ["N", "4c", 0.25, 0.25, 0], ["N", "8f", 0.2294, 0.0767, 0.499]], "relaxed_in": "r²SCAN", "starting_structure": "a calculated one from the Alexandria database"}, "ground_state": {"method": "r²SCAN", "program": "dft", "energy_above_hull_meV_per_atom": 4}, "notes_on_the_results": {"notes": ["By their coarse meshes of k-points, the list's energies can be several meV off.", "The magnetic order is undecided, since the lowest states are too close to rank with confidence. One of them has a net moment of 0.6 μB per formula unit, and the values are for another. Spins are parallel out to 3.66 Å, and opposed in all of the Ce–Ce pairs at 5.26 Å and in 2/5 at 6.39 Å. The spins form alternating (100) layers, 3.0 Å apart. The pairs that N bridges at over 140° are Ce–N–Ce at 5.26 Å (180°), all opposed.", "This is the lowest state found from 11 collinear starts. The list's distances and energies, per Ce, are from rougher runs with fewer k-points, on the structure relaxed from parallel spins. With the full k-points, and relaxed only where that promised a gain, this state lies 3.1 meV per Ce below parallel spins. Relaxing this order promised next to no gain, so its structure is the one to which the parallel start relaxed. The list leaves out further states, from +4.5 up."]}}